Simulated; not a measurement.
{"formula": "Co3SnTe5", "space_group": "P2/m", "property": "magnetic ground state among collinear orders", "method": {"name": "r²SCAN", "program": "dft", "known_error": "On metals of V to Ni other than oxides and halides in our tests, it told rightly whether a magnet has a net moment or is an antiferromagnet in 82 of 96, made strong magnets' net moments 14% too large on average, and gave moments to 13 of 22 that have no magnetic order. Its competing phases and elements may have used any of our builds. Put on one zero, their energies agreed within 0.13 meV per atom in nine of ten, but about one magnetic run in fifty ended in another state."}, "notes": ["The moments are spins alone, and a site's is that within a sphere whose radius is about 0.4 of its atom's shortest bond.", "A label such as Co1 counts that element's sites, in the structure's order.", "The values with spin–orbit coupling rest on a further run, with no atom moved and the spins started along c. All the others leave it out.", "The polarisation is averaged over about 0.1 eV.", "Moments that are too large can reverse the polarisation's sign, as they do in iron.", "In our tests r²SCAN made most magnetic metals' net moments too large, a few by over half. A weak moment can be several times too large, and even a large one may not be real.", "r²SCAN puts the magnetic metals Cr, Fe and Co too low in energy beside many of their compounds, so this crystal's energy above the hull may be too high."], "caution": "Some of these results are doubtful; see the notes after them.", "values": {"magnetic_order": "ferromagnetic", "kind_of_order_is_decided_in_this_method": true, "net_moment_μB_per_formula_unit": 1.24, "magnetisation_T": 0.075, "site_moments_μB": {"Co1": 1.12, "Co2": 0.63, "Co3": 0.66, "Co4": 0.14, "Te2": -0.05, "Te3": -0.04}, "spin_polarisation_at_fermi_level_percent": 75, "with_spin_orbit": {"sizes_of_spin_moments_μB": {"Co": {"from": 0.1, "to": 1.13}}, "net_spin_moment_μB_per_formula_unit": 1.24}, "without_it_on_the_same_k_points": {"sizes_of_spin_moments_μB": {"Co": {"from": 0.11, "to": 1.12}}, "net_spin_moment_μB_per_formula_unit": 1.24}, "list_of_orders": [{"order": "parallel spins", "energy_meV_per_magnetic_atom": 0}, {"order": "spins opposed in none of the Co1–Co1 pairs at 3.88 Å, none of the Co2–Co3 pairs at 4.51 Å and all of the Co1–Co3 pairs at 5.35 Å", "energy_meV_per_magnetic_atom": 15.0}, {"order": "spins opposed in none of the Co1–Co1 pairs at 3.88 Å, half of the Co2–Co3 pairs at 4.51 Å and half of the Co1–Co3 pairs at 5.35 Å", "energy_meV_per_magnetic_atom": 16.5}, {"order": "spins opposed in all of the Co1–Co1 pairs at 3.88 Å and all of the Co1–Co3 pairs at 5.35 Å (0.6 to 1.2 μB on only 3/4 of the Co)", "energy_meV_per_magnetic_atom": 46}]}, "structure": {"cell": {"a": 6.268, "b": 3.879, "c": 15.941, "beta": 90.81}, "sites": [["Co", "1a", 0, 0, 0], ["Co", "1h", 0.5, 0.5, 0.5], ["Co", "2m", 0.0084, 0, 0.6648], ["Co", "2n", 0.4953, 0.5, 0.838], ["Sn", "2m", 0.3555, 0, 0.2575], ["Te", "2m", 0.3639, 0, 0.9257], ["Te", "2m", 0.3703, 0, 0.5938], ["Te", "2n", 0.1365, 0.5, 0.424], ["Te", "2n", 0.1421, 0.5, 0.0962], ["Te", "2n", 0.1454, 0.5, 0.7578]], "relaxed_in": "r²SCAN", "starting_structure": "a guess, made by putting other elements into another crystal's structure, and relaxing or resizing it with learned potentials"}, "ground_state": {"method": "r²SCAN", "program": "dft", "energy_above_hull_meV_per_atom": 22}, "notes_on_the_results": {"notes": ["By their coarse meshes of k-points, the list's energies can be several meV off.", "This is the lowest state found from 23 collinear starts. The list's distances and energies, per magnetic atom, are from rougher runs with fewer k-points, on the structure relaxed from parallel spins. With the two compared states relaxed and with the full k-points, the best other state lies 13.9 meV per magnetic atom higher. The list leaves out further states, from +21 up. The atoms that count as magnetic here are 2/3 of the Co."]}}